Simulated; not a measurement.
{"formula": "Cu12Sb4S13", "space_group": "I-43m", "property": "relaxed structure and ground state", "method": {"name": "r²SCAN-L", "program": "VASP 6.6.1", "in_general": "The crystal is relaxed with density functional theory in VASP, a plane-wave PAW code, using r²SCAN-L, a meta-GGA functional that takes the density's Laplacian in place of the orbitals' kinetic energy, with spin. DFT starts from a learned potential's guess (PET-MAD or PET-OMat) where that lies near the starting structure, and from the starting structure too where the guess goes far. A few collinear magnetic orders are tried wherever a moment survives, and the relaxation keeps the starting symmetry unless such an order lowers it. All this is at 0 K, for perfectly ordered crystals, without zero-point energy, spin–orbit coupling, a Hubbard U or long-range dispersion forces. VASP gives the energies, forces and stresses, and our own optimiser moves the atoms and the cell, with the stress corrected for the finite cutoff. With moments it converges badly in VASP at these settings. In our tests on 16 small magnets a tenth of its runs failed, and only four crystals had a result after four or more hours on 16 CPUs. Four elements that it doesn't take here converged in it to energies that seem too low by over 0.1 eV per atom, and a compound could do the same.", "caveats": ["In our tests this functional took one or more elements, which it isn't run on, to energies that seem too low by over 0.1 eV per atom. A compound could do the same."]}, "values": {"volume_Å3_per_atom": 19.11, "density_g_per_cm3": 4.99, "formation_energy_eV_per_atom": -0.291, "band_gap_eV": 0.0, "magnetic_order": "none"}, "structure": {"cell": {"a": 10.349}, "sites": [["Cu", "12d", 0.25, 0.5, 0], ["Cu", "12e", 0.2212, 0, 0], ["Sb", "8c", 0.2291, 0.2291, 0.2291], ["S", "2a", 0, 0, 0], ["S", "24g", 0.1161, 0.1161, 0.6354]], "relaxed_in": "r²SCAN-L", "starting_structure": "a measured one from the Crystallography Open Database", "before_relaxation": {"space_group": "I-43m", "cell": {"a": 10.329}, "sites": [["Cu", "12d", 0.25, 0.5, 0], ["Cu", "12e", 0.2178, 0, 0], ["Sb", "8c", 0.2313, 0.2313, 0.2313], ["S", "2a", 0, 0, 0], ["S", "24g", 0.116, 0.116, 0.6369]]}}, "measured": ["Measured at 295 K: a = 10.329 Å (Pfitzner et al., Acta Crystallographica B, 1997; COD 2101864). The relaxed volume is 0.6% larger. In the measured cell, the relaxed fractional coordinates put every atom within 0.04 Å of its measured place."], "notes_on_the_results": {"notes": ["Relaxed Cu₁₂Sb₄S₁₃: space group I-43m, 29 atoms in the primitive cell, 19.11 Å³ per atom, 4.99 g/cm³", "Neighbours: Cu1 has 4 S at 2.31 Å [CuS₄ tetrahedron]. Cu2 has 3 S (2 at 2.26 and 1 at 2.29 Å) [distorted CuS₃ trigonal plane]. Sb has 3 S at 2.46 Å [SbS₃ trigonal pyramid]. S1 has 6 Cu at 2.29 Å. S2 has 3 Cu (1 at 2.26 and 2 at 2.31 Å) and 1 Sb at 2.46 Å. The shortest Cu–Cu distance is 3.24 Å and Cu–Sb 3.35 Å.", "Formation energy: −0.291 eV per atom, from fcc Cu (space group Fm-3m), rhombohedral Sb (space group R-3m) and orthorhombic S₈ (space group Fddd).", "Magnetism: no moments. No lower state came from starting with parallel spins.", "Band gap (r²SCAN-L): none, so it is a metal. Its Fermi level lies less than 0.1 eV below a gap of about 1.3 eV, with 2 holes between them for every 29 atoms. The density of states at the Fermi level, averaged over about 0.1 eV, is 0.91 per eV per atom."]}, "run_times": {"this_calculation": ["VASP, r²SCAN-L single point, 2 runs (29 atoms, light settings): 11 min (2×2×2 k-mesh, spin-polarised) and 15 min (4×4×4 k-mesh) on 4 vCPUs.", "VASP, r²SCAN-L single point, 2 runs (29 atoms): 7.7 min (5×5×5 k-mesh) and 12 min (4×4×4 k-mesh, spin-polarised, light settings) on 16 vCPUs (AMD EPYC).", "The learned potential PET-OMat, finite-difference Hessian to precondition DFT's relaxation (29 atoms): 7 s on 4 vCPUs (Intel Xeon).", "VASP, r²SCAN-L relaxation (29 atoms, 32 k-points, 4 steps): 10 min on 16 vCPUs (Intel Xeon).", "VASP, r²SCAN-L single point with band energies (29 atoms, 5×5×5 k-mesh, bands at 19 k-points): 16 min on 16 vCPUs (AMD EPYC).", "Together these used 14 vCPU-hours."]}}